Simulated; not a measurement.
{"material": "amorphous SiO₂/largely crystalline HfO₂ with an oxide layer of 75% Ce and 25% Lu", "family": "dipole layers between amorphous silica and largely crystalline hafnia", "design": {"dopant": "Lu", "codopant": "Ce", "share": 75}, "added_cations_1e14_per_cm2": {"Ce": 5.44, "Lu": 1.81}, "method": "Learned potentials made this structure. NEP89 quenched the two films, and PET-MAD relaxed them, and then, with every mass set to 25 u, melted the middle of the stack at 5000 K, held it at 3200 K for 4.5 ps, cooled it to 1400 K in 9 ps and then to 100 K, and relaxed it. r²SCAN at 500 eV (PAW, Γ point, dipole correction) then relaxed it for up to 12 steps, towards 0.12 eV/Å. Atoms tagged 0 stayed where the potentials put them, and those tagged 2 moved as one body. The undoped stacks' and crystalline oxides' values were calculated beforehand in the DFT code, with the same PAW files. A threshold shift is the vacuum step of a blank, which is the same stack with a layer of HfO₂, less this stack's.", "check_against_measurements": "This method missed its check: for six elements, differences between mean shifts were 0.32 V off, where 0.25 was allowed and predicting no change gives 0.44. That supports a large change's direction, and not its size. The other quantities are unchecked. No measured shift was compared for Ce. No measured shift was compared for Lu.", "limits": "There is no silicon channel, gate metal or fixed charge, and the layer was put at the interface by hand. The potentials have no explicit long-range electrostatics. PET-MAD's energies favour large dipoles more than r²SCAN's do, so it probably exaggerates differences between layers. The slab's free faces can set its gap. The melt's height is fixed by an assumed volume for each oxide, which the added thickness mostly repeats.", "note": "This is one small glass. Its step scatters from glass to glass by 0.6 to 1.2 V, depending on the layer, so only the mean of many is a prediction. A state's shares are as the DFT code divides it among the atoms, and another division would give other shares.", "zero_of_the_shifts": "The blank only adds HfO₂ to HfO₂, which should shift nothing, yet its vacuum step lies 0.26 ± 0.05 V from that of the stack with no layer, for an unknown cause. So the zero of these shifts is unsure by about that much, and those from the blank were mostly more negative than the measured ones.", "threshold_shift_of_all_cells_V": {"mean": -0.427, "standard_error": 0.062, "cells": 127, "mean_from_the_stack_with_no_layer": -0.159}, "r2SCAN": {"vacuum_step_hafnia_less_silica_eV": -0.857, "slab_gap_eV": 0.757, "highest_filled_state_shares": {"Si": 0.01, "O": 0.94, "Hf": 0.03, "Ce": 0.02, "Lu": 0.0}, "lowest_empty_state_shares": {"Si": 0.0, "O": 0.03, "Hf": 0.0, "Ce": 0.97, "Lu": 0.0}, "threshold_shift_V": -1.009, "largest_force_left_eV_per_angstrom": 1.167, "dopants": {"Ce": {"effective_coordination_number": 4.04, "oxygen_bond_angstrom": 2.177, "share_of_its_oxygens_on_Si": 0.65, "share_of_its_oxygens_on_Hf": 0.42}, "Lu": {"effective_coordination_number": 5.68, "oxygen_bond_angstrom": 2.221, "share_of_its_oxygens_on_Si": 0.6, "share_of_its_oxygens_on_Hf": 0.3}}, "Si_O_Si_bridges": 34, "oxygens_on_one_Si": 28, "O_O_bonds": 0}, "structure_from_the_learned_potentials": {"cell_angstrom": [10.5, 10.5, 29.0], "elements": "Si O O O O Si O Si O O O O O O O O Si O O O O Si Si O Si Si Si Si O O O O O O O O O Si O O O Si Si O O O Si O Si Si Si Si O O Si O O O O O O O Si Si O O Si Si O Si O O O O O O O Hf O O O O O O Hf Hf Hf Hf Hf Hf Hf O O Hf Hf Hf Hf Hf Hf Hf Hf Hf Hf O O O O O Hf O O O Hf O O Hf O O O O O O O O O O O O O Hf O O Hf O O O O O Hf O O O O O O O O Ce O Lu O O O O Lu O O Ce O Ce Ce O O O O Ce Ce", "tags": "00000110011001011111111110001000100000011011111001110100100101001111111022111212111212111222212111111221221221112122111222122212221122221112211211111111111111111111111", "positions_angstrom": [[9.438, 1.567, 7.14], [3.667, 6.087, 7.299], [10.252, 8.343, 5.519], [7.912, 2.169, 7.293], [0.241, 3.894, 8.421], [2.747, 7.832, 13.285], [2.177, 8.4, 16.448], [0.986, 3.529, 7.048], [6.335, 0.138, 7.054], [2.627, 6.556, 12.298], [5.456, 7.757, 11.414], [3.45, 8.221, 8.823], [4.907, 9.695, 5.162], [1.391, 1.927, 10.652], [9.073, 8.654, 8.019], [10.047, 0.258, 10.931], [3.965, 4.586, 16.696], [9.581, 9.491, 13.043], [0.214, 5.756, 12.95], [0.677, 6.243, 17.401], [2.983, 9.171, 12.33], [6.235, 6.692, 10.442], [4.986, 1.882, 10.155], [1.016, 5.661, 10.331], [10.212, 4.966, 9.579], [6.342, 1.71, 7.41], [2.511, 9.424, 8.233], [1.383, 8.343, 5.723], [3.743, 6.134, 17.173], [2.467, 2.821, 7.17], [5.47, 8.047, 7.103], [5.261, 2.635, 6.593], [5.868, 1.752, 11.528], [9.355, 0.16, 6.359], [1.267, 4.969, 6.374], [10.402, 2.577, 6.284], [9.43, 6.233, 8.759], [3.481, 10.419, 5.574], [10.253, 1.352, 8.534], [1.646, 10.189, 9.358], [5.195, 6.302, 9.247], [2.72, 5.62, 6.053], [7.59, 7.368, 17.119], [9.356, 4.299, 10.763], [5.991, 2.119, 8.935], [4.536, 1.827, 15.232], [4.477, 0.233, 14.977], [7.583, 8.795, 5.774], [6.082, 9.27, 6.239], [2.6, 2.683, 11.465], [8.722, 1.057, 16.012], [8.818, 7.636, 9.227], [2.229, 6.995, 5.289], [5.499, 4.147, 16.424], [9.071, 9.065, 6.43], [2.196, 9.582, 5.004], [2.792, 0.057, 14.844], [1.453, 8.596, 7.329], [3.56, 4.339, 5.386], [7.256, 7.63, 9.549], [3.37, 10.364, 7.215], [9.471, 8.24, 10.61], [4.518, 7.212, 8.112], [3.714, 2.834, 6.073], [4.34, 0.403, 9.968], [9.986, 10.497, 15.798], [9.07, 9.524, 11.51], [1.424, 5.534, 11.912], [5.0, 9.894, 16.241], [0.588, 0.831, 9.787], [3.806, 2.966, 10.404], [3.457, 1.497, 5.143], [0.334, 9.796, 21.969], [3.838, 2.023, 22.178], [3.6, 3.696, 18.102], [7.455, 3.386, 18.297], [0.342, 3.452, 18.468], [7.337, 0.55, 23.558], [7.856, 7.334, 13.299], [7.333, 9.796, 21.971], [2.062, 4.037, 12.135], [2.167, 3.392, 20.362], [1.944, 1.714, 16.602], [5.585, 6.957, 23.989], [7.45, 4.928, 19.722], [3.836, 0.549, 23.557], [9.156, 2.2, 18.607], [7.39, 9.605, 19.845], [1.217, 10.25, 16.675], [2.085, 8.388, 22.454], [9.086, 3.141, 22.474], [9.084, 4.515, 23.943], [2.086, 1.7, 23.993], [2.58, 2.35, 14.811], [5.586, 8.387, 22.454], [0.224, 10.017, 19.913], [2.024, 2.142, 18.734], [3.995, 4.771, 19.93], [4.307, 7.975, 16.346], [2.005, 7.514, 18.43], [3.903, 9.901, 19.834], [7.334, 5.807, 23.568], [3.835, 5.807, 23.568], [8.799, 7.875, 16.104], [9.084, 6.956, 23.989], [5.584, 9.761, 23.921], [5.566, 8.749, 20.43], [2.083, 4.515, 23.942], [5.586, 3.139, 22.474], [5.892, 0.533, 19.514], [7.856, 0.807, 17.387], [2.071, 8.587, 20.288], [0.335, 5.806, 23.567], [5.64, 5.814, 19.748], [3.833, 4.547, 21.989], [0.336, 0.55, 23.557], [1.299, 8.228, 13.94], [5.403, 3.264, 20.213], [7.362, 8.416, 18.291], [0.334, 4.548, 21.987], [5.585, 4.515, 23.942], [7.336, 4.549, 21.988], [9.177, 5.891, 19.879], [0.336, 2.025, 22.178], [9.088, 9.76, 23.922], [2.084, 6.956, 23.987], [0.579, 8.976, 18.217], [3.835, 7.271, 22.172], [0.334, 7.27, 22.17], [9.086, 8.386, 22.454], [7.719, 5.828, 17.618], [8.913, 0.635, 19.871], [2.087, 3.139, 22.474], [9.086, 1.699, 23.996], [7.335, 7.27, 22.171], [7.337, 2.025, 22.179], [5.406, 10.23, 13.724], [7.681, 3.599, 13.635], [0.331, 4.85, 19.893], [5.588, 1.7, 23.996], [2.086, 9.762, 23.922], [9.068, 3.371, 20.332], [9.164, 8.682, 20.404], [3.83, 9.795, 21.969], [2.906, 4.199, 15.522], [9.109, 5.383, 15.023], [7.544, 10.052, 11.648], [5.06, 9.743, 11.589], [0.78, 1.698, 13.974], [7.674, 4.244, 16.099], [6.93, 5.549, 11.257], [2.147, 5.882, 19.692], [0.348, 0.92, 18.276], [3.035, 1.728, 12.703], [8.58, 5.35, 12.597], [2.03, 0.625, 20.114], [3.72, 0.955, 18.379], [1.187, 10.449, 13.087], [9.139, 2.601, 16.324], [7.672, 1.878, 12.661], [0.186, 6.593, 15.439], [3.905, 7.668, 14.401], [6.306, 7.464, 16.063], [3.815, 8.525, 18.359], [7.845, 0.817, 14.655], [7.569, 8.851, 14.387], [5.575, 2.003, 18.115]]}, "structure_after_r2SCAN": {"cell_angstrom": [10.5, 10.5, 29.0], "elements": "Si O O O O Si O Si O O O O O O O O Si O O O O Si Si O Si Si Si Si O O O O O O O O O Si O O O Si Si O O O Si O Si Si Si Si O O Si O O O O O O O Si Si O O Si Si O Si O O O O O O O Hf O O O O O O Hf Hf Hf Hf Hf Hf Hf O O Hf Hf Hf Hf Hf Hf Hf Hf Hf Hf O O O O O Hf O O O Hf O O Hf O O O O O O O O O O O O O Hf O O Hf O O O O O Hf O O O O O O O O Ce O Lu O O O O Lu O O Ce O Ce Ce O O O O Ce Ce", "tags": "00000110011001011111111110001000100000011011111001110100100101001111111022111212111212111222212111111221221221112122111222122212221122221112211211111111111111111111111", "positions_angstrom": [[9.438, 1.567, 7.14], [3.667, 6.087, 7.299], [10.252, 8.343, 5.519], [7.912, 2.169, 7.293], [0.241, 3.894, 8.421], [3.027, 7.766, 13.107], [2.578, 8.242, 16.295], [0.986, 3.529, 7.048], [6.335, 0.138, 7.054], [2.79, 6.49, 12.15], [5.525, 7.509, 11.547], [3.45, 8.221, 8.823], [4.907, 9.695, 5.162], [1.419, 1.989, 10.552], [9.073, 8.654, 8.019], [10.169, 0.253, 10.967], [4.395, 4.326, 16.574], [9.75, 9.364, 13.015], [0.326, 5.789, 12.826], [1.095, 6.096, 17.109], [3.284, 9.106, 12.175], [6.309, 6.548, 10.454], [4.948, 1.83, 10.082], [1.124, 5.696, 10.213], [10.279, 5.005, 9.536], [6.342, 1.71, 7.41], [2.511, 9.424, 8.233], [1.383, 8.343, 5.723], [4.169, 5.887, 16.973], [2.467, 2.821, 7.17], [5.47, 8.047, 7.103], [5.261, 2.635, 6.593], [5.833, 1.596, 11.424], [9.355, 0.16, 6.359], [1.267, 4.969, 6.374], [10.402, 2.577, 6.284], [9.43, 6.233, 8.759], [3.481, 10.419, 5.574], [10.253, 1.352, 8.534], [1.655, 10.185, 9.361], [5.244, 6.322, 9.237], [2.72, 5.62, 6.053], [7.918, 7.172, 16.967], [9.508, 4.32, 10.746], [6.003, 2.092, 8.928], [4.969, 1.574, 14.756], [4.736, -0.043, 14.721], [7.583, 8.795, 5.774], [6.082, 9.27, 6.239], [2.636, 2.684, 11.37], [9.045, 0.708, 16.024], [8.849, 7.644, 9.243], [2.229, 6.995, 5.289], [5.914, 3.817, 16.332], [9.071, 9.065, 6.43], [2.196, 9.582, 5.004], [3.086, -0.098, 14.64], [1.453, 8.596, 7.329], [3.56, 4.339, 5.386], [7.29, 7.64, 9.666], [3.37, 10.364, 7.215], [9.569, 8.28, 10.56], [4.518, 7.212, 8.112], [3.714, 2.834, 6.073], [4.284, 0.366, 9.854], [10.344, 10.24, 15.704], [9.186, 9.534, 11.508], [1.527, 5.532, 11.786], [5.334, 9.634, 15.944], [0.613, 0.85, 9.77], [3.841, 2.981, 10.311], [3.457, 1.497, 5.143], [0.802, 9.576, 21.827], [4.306, 1.802, 22.035], [4.018, 3.489, 17.989], [7.939, 3.208, 18.224], [0.808, 3.23, 18.319], [7.805, 0.33, 23.416], [8.068, 7.128, 13.063], [7.801, 9.576, 21.829], [2.112, 4.027, 12.056], [2.621, 3.188, 20.22], [2.434, 1.481, 16.476], [6.053, 6.737, 23.847], [7.962, 4.771, 19.621], [4.304, 0.329, 23.414], [9.629, 1.994, 18.531], [7.858, 9.424, 19.691], [1.599, 10.054, 16.553], [2.553, 8.168, 22.312], [9.554, 2.921, 22.331], [9.552, 4.295, 23.8], [2.555, 1.48, 23.851], [2.898, 2.157, 14.655], [6.054, 8.167, 22.311], [0.679, 9.803, 19.792], [2.503, 1.915, 18.607], [4.414, 4.609, 19.811], [4.624, 7.748, 16.196], [2.386, 7.321, 18.276], [4.387, 9.661, 19.693], [7.803, 5.587, 23.426], [4.303, 5.587, 23.425], [9.067, 7.696, 15.885], [9.553, 6.736, 23.846], [6.052, 9.541, 23.778], [6.041, 8.509, 20.266], [2.551, 4.295, 23.8], [6.055, 2.919, 22.332], [6.314, 0.334, 19.533], [8.309, 0.506, 17.479], [2.501, 8.356, 20.13], [0.803, 5.586, 23.424], [6.104, 5.563, 19.624], [4.302, 4.327, 21.846], [0.804, 0.33, 23.414], [1.585, 8.179, 13.79], [5.797, 3.022, 20.072], [7.728, 8.239, 18.117], [0.802, 4.328, 21.845], [6.053, 4.295, 23.8], [7.804, 4.329, 21.845], [9.697, 5.71, 19.692], [0.804, 1.805, 22.036], [9.556, 9.54, 23.779], [2.552, 6.736, 23.845], [0.967, 8.768, 18.064], [4.304, 7.05, 22.03], [0.802, 7.05, 22.028], [9.554, 8.166, 22.312], [8.11, 5.655, 17.486], [9.419, 0.471, 19.828], [2.555, 2.919, 22.331], [9.554, 1.479, 23.853], [7.803, 7.05, 22.028], [7.806, 1.805, 22.037], [5.65, 9.993, 13.432], [7.662, 3.432, 13.759], [0.804, 4.598, 19.78], [6.056, 1.479, 23.854], [2.555, 9.542, 23.78], [9.552, 3.202, 20.204], [9.606, 8.481, 20.239], [4.299, 9.575, 21.826], [3.375, 3.944, 15.364], [9.399, 5.175, 14.879], [7.658, 10.01, 11.689], [5.302, 9.518, 11.189], [1.039, 1.526, 13.979], [8.069, 4.006, 16.025], [7.008, 5.336, 11.161], [2.581, 5.669, 19.49], [0.804, 0.713, 18.146], [3.139, 1.694, 12.549], [8.686, 5.093, 12.564], [2.501, 0.407, 19.969], [4.212, 0.724, 18.245], [1.344, 10.311, 12.988], [9.439, 2.278, 16.207], [6.991, 1.659, 13.214], [0.428, 6.47, 15.226], [4.174, 7.527, 14.219], [6.625, 7.225, 15.914], [4.222, 8.287, 18.189], [7.989, 0.422, 14.8], [7.682, 8.574, 14.224], [6.028, 1.878, 18.196]]}, "run_times": ["melt and quench of 2 cells with the learned potential PET-MAD, 64 runs (167 atoms): 2,022 to 11,481 s each on 4 vCPUs (AMD EPYC, Intel Xeon).", "r²SCAN relaxation, 128 runs (167 atoms): 419 to 11,751 s each on 16 vCPUs (AMD EPYC, Intel Xeon).", "HSE06 single point, 4 runs (167 atoms): 603 to 1,278 s each on 16 vCPUs (AMD EPYC, Intel Xeon)."]}